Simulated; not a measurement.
{"film": "amorphous In–Ga–Zn oxide (In:Ga:Zn = 3:2:1)", "defect": "one added H", "method": "Plane-wave PAW DFT in VASP 6.6.1, with the potentials In_d, Ga_d_GW, Zn, O and H, at 450 eV, in a periodic amorphous cell of about 72 metal atoms, made self-consistent at the one k-point (¼, ¼, ¼). Each run begins with a rough one in PBEsol, which in a charged cell gives a BRMIX warning, as it starts from neutral atoms. Every run is a single point at a structure that r²SCAN relaxed in our DFT code, in a cell that a learned potential had quenched. A defect's structure is a minimum from a search about one site. It needn't be the lowest there, nor its charge the stable one. The cell has one defect for about 100 O, and a uniform background cancels any charge. Its O are matched to the perfect film's by the least movement, which also names any vacant site, and a distance from the defect is from the nearest of that site and its H. r²SCAN and LAK are meta-GGAs, and HSE06 is a screened hybrid. A shift is a core electron's binding energy, as XPS sees it, less its element's mean in the perfect cell. An initial-state shift has no hole, and is that of the depth of r²SCAN's 1s level, for the metals too. A shift with the hole comes from the cost in total energy of taking an electron from one atom's O 1s, In 3d, Ga 2p or Zn 2p shell and out of the cell, while the valence electrons relax, without spin, and the atoms and the other core electrons are held. That cost less the 1s level's depth is set against its mean over eight O, or two atoms of that metal, drawn at random from the perfect cell, and the difference is added to the initial-state shift. A defect's cell is aligned with the perfect one on the levels of the half of the atoms that lie furthest from the defect. The atoms described are any hydroxyl's O, the nearest metal to any H on metal and, where electrons are trapped, the nearby metal or pair of metals whose spheres gain most s electrons in r²SCAN. Beside an H, those must also match the metals that hold the electrons in our DFT code. If that leaves no O or no metal, the most changed one is added, which is that within 4 Å whose 1s level the defect moves most, up or down. In, Ga and Zn count as bonded to O within 2.65, 2.35 and 2.5 Å, and to H within 2.45, 2.2 and 2.25, and H to O within 1.3.", "film's_making": "The film is modelled by 8 cubic, periodic and stoichiometric cells of 174 atoms, with no surface and no hydrogen of their own. A learned potential cooled each from a melt, at 10 K/ps from 1,900 to 700 K, at no pressure. r²SCAN relaxed the cells to zero pressure, though a cube keeps a shear stress of about 1 GPa, and aged them: it put a vacancy (neutral, and +2) or a proton at each O, or a hydride beside each metal atom, relaxed, undid that and relaxed again, and kept any form that was over 0.04 eV lower with no O–O or metal–metal bond. A wider search can still find lower ones. A sputtered or ALD film isn't made so, and its structure may differ.", "known_errors": "An initial-state shift can have the wrong sign beside a defect: in our first 450 or so defects, r²SCAN's hole added 0.4 to 1.0 eV at a hydroxyl, and took 0.3 to 1.0 eV from a metal with trapped electrons, 0.2 ± 0.1 from a hydride's metal and 0.1 ± 0.2 from an O beside a vacancy. Beside a charged defect that was alone, with no free carriers, the shifts would be roughly 0.2 eV higher for each positive charge and lower for each negative one, which can be 100% of them, and that isn't added. The few drawn atoms leave the zero of the shifts with a hole unsure by about 0.04 eV, or 8% of a shift of 0.5 eV. In five defects' cells, a cutoff of 600 eV or four k-points moved r²SCAN's shifts by at most 0.01 eV, or 2% of their mean size. Between gases, such shifts were within about 5% of those of PySCF with all electrons, though each metal had only two or three gases. No larger cell was tried, and no second code has repeated a film.", "lab_check": "Against hydroxyls' measured O 1s shifts in eight crystalline hydroxides and oxyhydroxides, r²SCAN's were 14% (0.16 eV) off on average, mostly too small, which passes our bar of 25%. LAK's and HSE06's were 12% off. In amorphous InGaZnO₄, ZnGa₂O₄ and ZnAl₂O₄, seven separations of O 1s from a metal's line, less the same in that metal's own oxide, were 92% (0.23 eV) off in r²SCAN, which misses that bar, though the sources themselves scatter by 0.1 to 0.3 eV. The shifts of metal–metal bonds in GaSe and InSe had the right sign and were 33% too small, but are too few for a test. No shift at a vacancy or a hydride was checked.", "series": "XPS shifts: added H atoms in amorphous In–Ga–Zn oxide (In:Ga:Zn = 3:2:1)", "cell": {"name": "cell 8, site 126", "atoms_with_no_defect": "In36 Ga24 Zn12 O102", "side_Å": 13.08, "film's_density_g/cm³": 6.15}, "charge": "−1", "hydrogen_is": "H on metal", "atoms_within_4_Å_of_the_defect_or_described_below,_by_their_numbers_in_this_cell,_xyz_in_Å": "H 174: 0.00 0.00 0.00; In 15: 1.75 0.42 0.41; In 5: -1.58 0.59 -0.94; O 97: 1.83 -1.43 -0.84; O 148: -0.20 0.32 2.50; O 99: -0.67 -0.74 -2.38; O 126: 0.93 2.47 -0.09; O 93: -1.73 1.90 0.86; O 156: -2.61 -0.61 0.47; Ga 45: 0.34 -2.24 -1.84; O 120: 1.86 -1.27 1.96; Ga 49: -2.12 0.23 2.09; Ga 41: -0.01 -1.50 2.74; Zn 66: -1.94 -2.47 0.60; O 75: -0.53 1.87 -2.56; O 119: -0.22 -2.88 1.47; Ga 50: -0.23 3.08 1.34; Ga 56: 0.80 2.95 -1.86; O 165: -1.29 -3.11 -1.26; O 74: 2.61 1.50 2.06; O 152: 3.47 0.88 -0.88; In 24: 1.87 -3.10 0.79; O 123: -1.94 -1.61 2.98; Ga 39: -0.61 0.34 -3.85; Ga 52: 3.39 -1.03 -1.82", "about_this_form": ["This form came from a search for H on metal, which usually isn't the lowest at this charge: in r²SCAN a hydroxyl beside a metal–metal bond is often lower.", "The film doesn't go back once this defect is undone, so its changes include a lasting rearrangement."], "atoms": [{"line": "O 1s of atom 75", "is": "the most changed O within 4 Å", "neighbours_(and_how_many_O_each_metal_has)": "Ga at 1.85 Å (4 O), Ga at 2.00 Å (4 O), In at 2.21 Å (6 O), In at 2.32 Å (5 O)", "from_the_defect_Å": 3.21, "in_the_perfect_film": "Ga at 1.83 Å (4 O), Ga at 1.89 Å (4 O), In at 2.11 Å (6 O)", "moved_from_there_Å": 0.2, "initial-state_shift_in_r²SCAN_eV": 0.45, "of_which_the_change_from_the_perfect_film_eV": 0.47, "shift_with_the_hole_eV": {"r²SCAN": 0.43, "LAK": 0.43, "HSE06": 0.43}}, {"line": "In 3d of atom 15", "is": "the nearest metal to an H on metal", "neighbours": "O at 2.16, 2.20, 2.23, 2.27 and 2.29 Å; H at 1.84 Å; nearest metal Ga at 3.13 Å", "from_the_defect_Å": 1.84, "in_the_perfect_film": "O at 2.15, 2.17, 2.19, 2.19, 2.23 and 2.30 Å; nearest metal Ga at 3.10 Å", "moved_from_there_Å": 0.25, "initial-state_shift_in_r²SCAN_eV": 0.41, "of_which_the_change_from_the_perfect_film_eV": 0.07, "shift_with_the_hole_eV": {"r²SCAN": 0.25, "LAK": 0.27, "HSE06": 0.25}}], "other_atoms_within_4_Å": {"columns": "the atom (and its neighbours), its distance from the defect in Å, its initial-state shift in r²SCAN, and the change in that from the perfect film, in eV", "rows": ["In 5 (5 O and 1 H, was 5 O) 1.93 0.23 -0.18", "O 97 (In2Ga2) 2.47 0.29 -0.17", "O 148 (InGa2, was In2Ga2) 2.53 -0.12 -0.37", "O 99 (InGa2) 2.58 -0.06 -0.15", "O 126 (InGa2) 2.64 0.21 -0.18", "O 93 (In2Ga2, was InGa2) 2.71 -0.20 0.33", "O 156 (In2GaZn) 2.72 -0.01 0.03", "Ga 45 (5 O) 2.92 0.08 0.04", "O 120 (In3Ga) 2.99 0.11 -0.03", "Ga 49 (5 O) 2.99 0.30 0.25", "Ga 41 (5 O) 3.13 -0.14 -0.34", "Zn 66 (4 O) 3.19 -0.03 -0.13", "O 119 (In2GaZn) 3.24 0.40 0.01", "Ga 50 (5 O) 3.36 0.07 0.09", "Ga 56 (4 O) 3.58 0.39 0.08", "O 165 (InGa2Zn) 3.60 0.32 -0.08", "O 74 (In3Ga) 3.65 0.52 -0.07", "O 152 (In2Ga2) 3.69 -0.13 0.02", "In 24 (6 O) 3.71 0.18 0.06", "O 123 (InGa2) 3.90 -0.37 -0.35", "Ga 39 (4 O) 3.91 0.17 -0.04", "Ga 52 (5 O) 3.98 -0.03 -0.08"]}, "initial-state_shifts_in_r²SCAN_of_the_cell's_102_O": {"mean_change_from_the_perfect_film_of_the_13_within_4_Å_eV": -0.04, "greatest_eV": {"here": 1.23, "at_the_same_sites_in_the_perfect_film": 1.36}, "number_over_+0.8_eV": {"here": 3, "at_the_same_sites_in_the_perfect_film": 2}}, "rough_addition_to_the_shifts_beside_the_defect_if_it_were_alone,_with_no_background_or_free_carriers,_as_a_point_charge_in_the_film's_calculated_static_permittivity_eV": -0.18, "mean_seconds_for_one_hole_on_16_vCPUs,_with_the_last_two_starting_from_r²SCAN's_orbitals": {"the start in PBEsol": 236, "r²SCAN": 329, "LAK": 420, "HSE06": 2512}, "run_times": ["r²SCAN ground state, with core levels and field gradients, in VASP, 2 runs (174 to 175 atoms): 703 to 997 s each on 16 vCPUs (Intel Xeon).", "single points with a core hole in r²SCAN, then LAK, then HSE06, in VASP, 2 runs (175 atoms): 3,188 to 3,807 s each on 16 vCPUs (AMD EPYC, Intel Xeon).", "LAK ground state, with core levels and field gradients, in VASP (175 atoms): 1,093 s on 16 vCPUs (AMD EPYC).", "HSE06 ground state, with core levels and field gradients, in VASP (175 atoms): 4,287 s on 16 vCPUs (Intel Xeon)."]}